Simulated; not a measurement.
{"material": "amorphous SiO₂/largely crystalline HfO₂ with an oxide layer of 75% Ga and 25% La", "family": "dipole layers between amorphous silica and largely crystalline hafnia", "design": {"dopant": "Ga", "codopant": "La", "share": 25}, "added_cations_1e14_per_cm2": {"Ga": 5.44, "La": 1.81}, "method": "Learned potentials made this structure. NEP89 quenched the two films, and PET-MAD relaxed them, and then, with every mass set to 25 u, melted the middle of the stack at 5000 K, held it at 3200 K for 4.5 ps, cooled it to 1400 K in 9 ps and then to 100 K, and relaxed it. r²SCAN at 500 eV (PAW, Γ point, dipole correction) then relaxed it for up to 12 steps, towards 0.12 eV/Å. Atoms tagged 0 stayed where the potentials put them, and those tagged 2 moved as one body. The undoped stacks' and crystalline oxides' values were calculated beforehand in the DFT code, with the same PAW files. A threshold shift is the vacuum step of a blank, which is the same stack with a layer of HfO₂, less this stack's.", "check_against_measurements": "This method missed its check: for six elements, differences between mean shifts were 0.32 V off, where 0.25 was allowed and predicting no change gives 0.44. That supports a large change's direction, and not its size. The other quantities are unchecked. No measured shift was compared for Ga.", "limits": "There is no silicon channel, gate metal or fixed charge, and the layer was put at the interface by hand. The potentials have no explicit long-range electrostatics. PET-MAD's energies favour large dipoles more than r²SCAN's do, so it probably exaggerates differences between layers. The slab's free faces can set its gap. The melt's height is fixed by an assumed volume for each oxide, which the added thickness mostly repeats.", "note": "This is one small glass. Its step scatters from glass to glass by 0.6 to 1.2 V, depending on the layer, so only the mean of many is a prediction. A state's shares are as the DFT code divides it among the atoms, and another division would give other shares.", "zero_of_the_shifts": "The blank only adds HfO₂ to HfO₂, which should shift nothing, yet its vacuum step lies 0.26 ± 0.05 V from that of the stack with no layer, for an unknown cause. So the zero of these shifts is unsure by about that much, and those from the blank were mostly more negative than the measured ones. This layer's mean shift is negative from the blank and positive from the stack with no layer, so the calculation doesn't show which way it moves a threshold.", "threshold_shift_of_all_cells_V": {"mean": -0.151, "standard_error": 0.07, "cells": 128, "mean_from_the_stack_with_no_layer": 0.114}, "r2SCAN": {"vacuum_step_hafnia_less_silica_eV": -0.267, "slab_gap_eV": 3.73, "highest_filled_state_shares": {"O": 0.93, "Si": 0.0, "Hf": 0.05, "Ga": 0.01, "La": 0.0}, "lowest_empty_state_shares": {"O": 0.64, "Si": 0.11, "Hf": 0.05, "Ga": 0.18, "La": 0.02}, "threshold_shift_V": -1.304, "largest_force_left_eV_per_angstrom": 0.051, "dopants": {"Ga": {"effective_coordination_number": 3.93, "oxygen_bond_angstrom": 1.854, "share_of_its_oxygens_on_Si": 0.38, "share_of_its_oxygens_on_Hf": 0.62}, "La": {"effective_coordination_number": 5.63, "oxygen_bond_angstrom": 2.449, "share_of_its_oxygens_on_Si": 0.0, "share_of_its_oxygens_on_Hf": 0.9}}, "Si_O_Si_bridges": 44, "oxygens_on_one_Si": 8, "O_O_bonds": 0}, "structure_from_the_learned_potentials": {"cell_angstrom": [10.5, 10.5, 29.0], "elements": "O Si Si O O Si Si O O Si O O O O O O Si Si O O O O O Si O O O O O Si O O Si Si Si O O O O O Si O Si O O Si O Si O O O O O O Si Si Si O Si O Si O O O O O Si Si Si O O O O O O O Hf O O Hf Hf O Hf O Hf O O Hf O O O Hf O O Hf O Hf O O Hf O O O O Hf O O O Hf Hf O O O Hf O Hf O Hf O O O Hf O Hf O Hf O O O Hf O O Hf O O Hf O Hf O O O Hf O O O O Ga Ga O La O O La O O O O Ga Ga O O Ga O Ga", "tags": "01110110100100100000110011110000010110001101001101000110001101001101100012212112121121211212222111121122221221122221211121122112121112212211212211111111111111111111", "positions_angstrom": [[3.617, 1.126, 7.551], [10.497, 2.188, 11.575], [7.964, 0.781, 12.078], [8.014, 0.746, 10.449], [2.63, 7.328, 5.724], [7.357, 7.113, 11.685], [3.038, 1.868, 11.694], [6.095, 4.151, 5.961], [7.455, 7.472, 13.245], [1.507, 3.139, 6.347], [9.418, 0.23, 6.178], [1.908, 8.18, 10.162], [2.141, 4.634, 6.108], [0.182, 6.115, 6.17], [6.203, 2.939, 10.306], [10.441, 2.784, 6.015], [6.279, 2.517, 6.151], [1.749, 6.162, 6.5], [7.219, 9.412, 7.03], [8.988, 1.961, 8.101], [3.493, 0.641, 12.616], [9.858, 3.653, 11.377], [2.459, 2.173, 5.45], [8.832, 9.543, 7.131], [6.648, 4.135, 12.609], [4.318, 8.815, 11.027], [1.035, 10.345, 14.78], [1.525, 8.915, 12.53], [9.32, 8.074, 6.734], [2.61, 7.685, 8.82], [4.846, 8.746, 6.491], [6.202, 2.205, 7.75], [6.778, 5.261, 6.952], [8.188, 8.787, 13.989], [9.443, 6.507, 7.106], [0.01, 1.339, 10.18], [6.598, 1.594, 12.483], [1.699, 2.822, 7.942], [9.465, 6.393, 8.738], [7.808, 2.2, 5.7], [0.807, 8.945, 14.081], [5.89, 6.776, 11.142], [3.26, 8.761, 6.267], [8.296, 7.991, 10.647], [5.09, 1.649, 5.435], [9.194, 1.832, 6.476], [2.98, 1.645, 10.08], [1.522, 7.518, 11.578], [9.324, 9.931, 8.629], [8.308, 5.762, 11.284], [3.969, 6.852, 9.133], [2.619, 8.9, 7.745], [6.53, 4.688, 8.451], [9.392, 1.44, 12.562], [5.849, 2.913, 11.868], [3.077, 2.262, 8.578], [6.088, 8.315, 7.397], [6.265, 6.781, 6.907], [9.314, 6.745, 10.298], [1.52, 2.297, 12.135], [3.602, 1.123, 5.92], [4.237, 2.953, 12.046], [8.343, 5.433, 6.607], [1.749, 6.509, 8.108], [7.785, 9.912, 12.877], [7.034, 6.045, 15.736], [5.746, 3.326, 8.828], [9.198, 0.892, 9.328], [5.006, 7.69, 10.125], [5.972, 8.356, 9.03], [3.092, 10.142, 5.417], [4.138, 3.494, 8.678], [10.106, 2.408, 15.827], [0.213, 7.856, 21.559], [0.262, 9.608, 23.514], [9.306, 7.669, 17.487], [1.628, 9.606, 22.039], [6.9, 4.666, 17.994], [4.268, 9.346, 19.449], [6.876, 2.599, 22.058], [10.456, 7.712, 19.317], [5.465, 0.854, 21.569], [5.582, 4.531, 19.392], [3.482, 9.709, 16.638], [9.468, 4.35, 23.15], [4.422, 4.948, 14.249], [8.32, 9.603, 23.579], [10.446, 4.388, 19.376], [1.193, 0.79, 17.812], [7.988, 4.349, 21.771], [4.297, 6.383, 19.148], [6.876, 6.1, 22.057], [3.063, 9.604, 23.574], [8.322, 6.103, 23.579], [1.627, 2.605, 22.037], [6.764, 9.623, 19.909], [5.672, 7.833, 19.492], [2.691, 2.061, 16.096], [1.358, 4.403, 17.824], [6.88, 9.601, 22.053], [1.291, 9.734, 19.955], [6.752, 7.777, 17.851], [5.506, 2.599, 23.53], [5.461, 4.349, 21.571], [1.626, 6.106, 22.039], [2.742, 7.856, 21.755], [9.045, 0.592, 17.682], [7.991, 7.851, 21.766], [9.466, 7.852, 23.149], [2.654, 5.993, 18.143], [6.653, 6.136, 20.062], [5.462, 7.845, 21.571], [8.321, 2.599, 23.583], [9.468, 0.853, 23.148], [5.507, 6.098, 23.53], [2.626, 9.773, 18.466], [0.211, 4.354, 21.558], [5.545, 0.676, 19.383], [9.388, 6.037, 19.516], [9.386, 2.656, 19.315], [0.264, 2.605, 23.515], [2.488, 2.669, 18.097], [6.184, 2.84, 15.588], [4.21, 4.353, 23.152], [5.506, 9.602, 23.52], [2.663, 5.792, 14.296], [1.136, 4.734, 14.67], [2.745, 0.854, 21.753], [6.304, 2.562, 19.746], [4.21, 7.852, 23.152], [1.45, 6.026, 19.865], [1.437, 2.61, 19.851], [10.269, 0.763, 19.356], [2.741, 4.358, 21.755], [0.262, 6.103, 23.516], [8.089, 9.306, 17.559], [0.216, 0.859, 21.557], [4.211, 0.852, 23.15], [9.342, 4.75, 17.086], [3.753, 1.172, 18.603], [7.993, 0.852, 21.763], [6.324, 4.615, 14.718], [3.064, 2.604, 23.566], [3.064, 6.106, 23.571], [8.627, 4.387, 14.258], [1.743, 7.898, 18.097], [0.991, 1.266, 15.906], [7.997, 6.152, 17.322], [7.815, 9.225, 15.474], [4.778, 0.948, 15.642], [6.304, 0.483, 17.503], [3.316, 6.513, 16.21], [7.979, 2.601, 17.306], [4.298, 8.925, 14.194], [0.116, 6.808, 11.228], [9.344, 9.396, 19.404], [1.677, 7.77, 14.794], [3.628, 9.356, 12.585], [8.599, 4.291, 12.476], [3.892, 4.061, 18.32], [2.48, 6.522, 12.375], [3.324, 8.268, 15.614], [9.789, 8.486, 13.848], [10.099, 4.225, 15.47]]}, "structure_after_r2SCAN": {"cell_angstrom": [10.5, 10.5, 29.0], "elements": "O Si Si O O Si Si O O Si O O O O O O Si Si O O O O O Si O O O O O Si O O Si Si Si O O O O O Si O Si O O Si O Si O O O O O O Si Si Si O Si O Si O O O O O Si Si Si O O O O O O O Hf O O Hf Hf O Hf O Hf O O Hf O O O Hf O O Hf O Hf O O Hf O O O O Hf O O O Hf Hf O O O Hf O Hf O Hf O O O Hf O Hf O Hf O O O Hf O O Hf O O Hf O Hf O O O Hf O O O O Ga Ga O La O O La O O O O Ga Ga O O Ga O Ga", "tags": "01110110100100100000110011110000010110001101001101000110001101001101100012212112121121211212222111121122221221122221211121122112121112212211212211111111111111111111", "positions_angstrom": [[3.617, 1.126, 7.551], [10.467, 2.194, 11.56], [7.952, 0.762, 12.065], [8.004, 0.743, 10.434], [2.63, 7.328, 5.724], [7.302, 7.1, 11.658], [2.991, 1.833, 11.672], [6.095, 4.151, 5.961], [7.376, 7.459, 13.202], [1.507, 3.139, 6.347], [9.418, 0.23, 6.178], [1.832, 8.156, 10.12], [2.141, 4.634, 6.108], [0.182, 6.115, 6.17], [6.196, 2.896, 10.285], [10.441, 2.784, 6.015], [6.279, 2.517, 6.151], [1.749, 6.162, 6.5], [7.219, 9.412, 7.03], [8.988, 1.961, 8.101], [3.399, 0.589, 12.596], [9.811, 3.649, 11.349], [2.459, 2.173, 5.45], [8.832, 9.543, 7.131], [6.578, 4.123, 12.545], [4.249, 8.866, 10.925], [0.952, 10.264, 14.638], [1.428, 8.849, 12.455], [9.32, 8.074, 6.734], [2.61, 7.685, 8.82], [4.846, 8.746, 6.491], [6.202, 2.205, 7.75], [6.778, 5.261, 6.952], [8.117, 8.744, 13.969], [9.443, 6.507, 7.106], [0.004, 1.338, 10.17], [6.574, 1.563, 12.455], [1.699, 2.822, 7.942], [9.465, 6.393, 8.738], [7.808, 2.2, 5.7], [0.721, 8.84, 14.008], [5.828, 6.788, 11.13], [3.26, 8.761, 6.267], [8.256, 7.972, 10.624], [5.09, 1.649, 5.435], [9.194, 1.832, 6.476], [2.95, 1.612, 10.056], [1.463, 7.457, 11.52], [9.324, 9.931, 8.629], [8.235, 5.737, 11.246], [3.969, 6.852, 9.133], [2.619, 8.9, 7.745], [6.53, 4.688, 8.451], [9.373, 1.435, 12.543], [5.814, 2.87, 11.839], [3.077, 2.262, 8.578], [6.088, 8.315, 7.397], [6.265, 6.781, 6.907], [9.262, 6.718, 10.292], [1.492, 2.314, 12.106], [3.602, 1.123, 5.92], [4.207, 2.892, 12.002], [8.343, 5.433, 6.607], [1.749, 6.509, 8.108], [7.794, 9.881, 12.834], [6.931, 6.034, 15.531], [5.746, 3.326, 8.828], [9.192, 0.89, 9.328], [4.98, 7.712, 10.11], [5.972, 8.356, 9.03], [3.092, 10.142, 5.417], [4.138, 3.494, 8.678], [9.979, 2.341, 15.71], [0.061, 7.741, 21.327], [0.11, 9.492, 23.282], [9.104, 7.589, 17.376], [1.476, 9.49, 21.807], [6.687, 4.572, 17.71], [4.107, 9.27, 19.271], [6.725, 2.484, 21.825], [10.315, 7.627, 19.121], [5.313, 0.738, 21.337], [5.427, 4.423, 19.164], [3.428, 9.563, 16.462], [9.316, 4.235, 22.917], [4.306, 4.816, 14.125], [8.168, 9.488, 23.347], [10.268, 4.315, 19.138], [1.073, 0.673, 17.591], [7.836, 4.234, 21.539], [4.122, 6.259, 18.965], [6.725, 5.985, 21.825], [2.911, 9.488, 23.341], [8.17, 5.988, 23.347], [1.476, 2.49, 21.804], [6.637, 9.504, 19.622], [5.476, 7.708, 19.271], [2.548, 1.992, 15.876], [1.203, 4.297, 17.579], [6.728, 9.486, 21.821], [1.158, 9.621, 19.729], [6.531, 7.674, 17.627], [5.355, 2.484, 23.298], [5.309, 4.233, 21.339], [1.474, 5.99, 21.807], [2.591, 7.741, 21.523], [8.939, 0.493, 17.514], [7.839, 7.736, 21.534], [9.315, 7.737, 22.917], [2.498, 5.873, 17.947], [6.498, 6.028, 19.82], [5.31, 7.729, 21.338], [8.169, 2.484, 23.35], [9.317, 0.737, 22.916], [5.355, 5.982, 23.298], [2.483, 9.666, 18.243], [0.059, 4.239, 21.326], [5.37, 0.574, 19.177], [9.242, 5.959, 19.381], [9.235, 2.566, 19.133], [0.112, 2.49, 23.283], [2.336, 2.574, 17.873], [6.062, 2.724, 15.429], [4.058, 4.238, 22.919], [5.354, 9.486, 23.288], [2.564, 5.678, 14.167], [1.005, 4.667, 14.534], [2.593, 0.738, 21.521], [6.152, 2.458, 19.508], [4.058, 7.737, 22.919], [1.294, 5.911, 19.635], [1.279, 2.46, 19.61], [10.158, 0.696, 19.162], [2.589, 4.242, 21.523], [0.111, 5.988, 23.284], [7.884, 9.257, 17.56], [0.064, 0.744, 21.325], [4.059, 0.737, 22.918], [9.201, 4.678, 17.01], [3.634, 1.078, 18.319], [7.842, 0.736, 21.53], [6.202, 4.539, 14.638], [2.912, 2.489, 23.334], [2.912, 5.991, 23.338], [8.528, 4.303, 14.217], [1.607, 7.79, 17.88], [0.852, 1.193, 15.726], [7.82, 6.098, 17.149], [7.698, 9.204, 15.42], [4.648, 0.867, 15.485], [6.198, 0.391, 17.331], [3.243, 6.377, 16.051], [7.83, 2.473, 17.148], [4.252, 8.75, 14.016], [0.058, 6.739, 11.217], [9.212, 9.32, 19.267], [1.617, 7.668, 14.678], [3.512, 9.302, 12.496], [8.536, 4.27, 12.445], [3.727, 3.957, 18.122], [2.456, 6.46, 12.257], [3.31, 8.121, 15.451], [9.704, 8.366, 13.83], [10.004, 4.162, 15.414]]}, "run_times": ["melt and quench of 2 cells with the learned potential PET-MAD, 64 runs (164 atoms): 2,254 to 5,695 s each on 4 vCPUs (AMD EPYC, Intel Xeon).", "r²SCAN relaxation, 128 runs (164 atoms): 129 to 1,368 s each on 16 vCPUs (AMD EPYC, Intel Xeon).", "HSE06 single point, 4 runs (164 atoms): 398 to 776 s each on 16 vCPUs (AMD EPYC)."]}